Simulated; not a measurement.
{"formula": "BaHf3N4", "space_group": "P6_3/mmc", "property": "band gap", "method": {"name": "HSE06, without phonons or spin–orbit coupling", "program": "dft", "known_error": "In our tests HSE06 closed several narrow gaps, of up to 0.3 eV, and an optical one of 0.75 eV. A zero can also be false where the real crystal has a lower symmetry."}, "notes": ["The calculation keeps the crystal's symmetry, so it could miss a gap that needs orbitals or charges to order, or atoms to pair."], "values": {"band_gap_eV": 0.0}, "structure": {"cell": {"a": 3.272, "c": 23.224}, "sites": [["Ba", "2c", "1/3", "2/3", 0.25], ["Hf", "2a", 0, 0, 0], ["Hf", "4f", "1/3", "2/3", 0.6141], ["N", "4e", 0, 0, 0.1605], ["N", "4f", "1/3", "2/3", 0.0554]], "relaxed_in": "r²SCAN", "starting_structure": "a guess, made by putting other elements into a known structure and scaling its cell"}, "ground_state": {"method": "r²SCAN", "program": "dft", "energy_above_hull_meV_per_atom": 64, "band_gap_eV": 0.0, "band_gap_with_spin_orbit_eV": 0.0, "magnetic_order": "none"}, "run_times": {"this_property": ["HSE06 single point with band energies (16 atoms, 128 k-points, bands at 5 k-points): 62 s on 16 vCPUs (AMD EPYC)."]}}